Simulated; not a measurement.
{"formula": "C14H18N2O3S", "space_group": "P-1", "property": "orbital make-up of the electronic states", "method": {"name": "r²SCAN+rVV10, with Löwdin's projections of the states", "program": "our DFT code", "known_error": "In our tests on 61 crystals, our DFT code and VASP agreed within 0.05 eV on a centre and 1 point on a share nine times in ten, but another choice of orbitals often changes a share by 10 to 60% of itself, and typically moves a centre by 0.1 eV, or by 0.3 for an early metal's d and 0.7 for a metal's p."}, "notes": ["Our DFT code projects the states on free atoms' orbitals, made orthogonal by Löwdin's method, and our own script averages over energy, so counts and shares are approximate.", "A shell's centre is the mean energy of the middle 80% of its filled states, over all its element's atoms, and its marks are the means around their 10% and 90% points. Its count includes its share of the bonds, so a formally empty shell has one too.", "Energies are from the valence-band top, and states are counted down to −12 eV. A shell may have gaps between its marks, so its centre is a mean and needn't be a level. Weight in a distant band can pull a mark far out, and the centre too.", "The shares of the highest filled and the lowest empty state are means over any states that are degenerate with them. Those within 0.3 eV can differ, since a flatter band nearby can outweigh that state.", "The rest of the states lies in shells that aren't named, such as most elements' outer s, or in no orbital, as between the atoms.", "The remaining notes are on the crystal's structure and ground state.", "In a crystal of molecules, the gap in r²SCAN+rVV10 was typically 35 to 45% narrower than by G₀W₀ in our tests."], "caution": "Some of these results are doubtful; see the notes after them.", "structure": {"cell": {"a": 8.192, "b": 9.231, "c": 10.967, "alpha": 111.65, "beta": 106.3, "gamma": 98.25}, "sites": [["C", "2i", 0.018, 0.2539, 0.2134], ["C", "2i", 0.0192, 0.268, 0.8274], ["C", "2i", 0.123, 0.9013, 0.8401], ["C", "2i", 0.0928, 0.3489, 0.3724], ["C", "2i", 0.1684, 0.4086, 0.8696], ["C", "2i", 0.2132, 0.9471, 0.3634], ["C", "2i", 0.2294, 0.5068, 0.4163], ["C", "2i", 0.2501, 0.5189, 1.0112], ["C", "2i", 0.2299, 0.434, 0.7705], ["C", "2i", 0.2688, 0.0317, 0.5209], ["C", "2i", 0.3637, 0.1, 0.0661], ["C", "2i", 0.3869, 0.6537, 0.052], ["C", "2i", 0.3693, 0.5664, 0.8108], ["C", "2i", 0.4471, 0.6795, 0.9521], ["H", "2i", -0.0155, 0.3729, 0.4098], ["H", "2i", 0.0354, 0.6719, 0.8372], ["H", "2i", 0.124, 0.2227, 0.1746], ["H", "2i", 0.171, 0.5817, 0.369], ["H", "2i", 0.1741, 0.0247, 0.3128], ["H", "2i", 0.182, 0.9038, 0.036], ["H", "2i", 0.161, 0.0713, 0.5511], ["H", "2i", 0.1524, 0.275, 0.4204], ["H", "2i", 0.2036, 0.4981, 0.0882], ["H", "2i", 0.1687, 0.3481, 0.6608], ["H", "2i", 0.3174, 0.9032, 0.3301], ["H", "2i", 0.2828, 0.5791, 0.5301], ["H", "2i", 0.3395, 0.1286, 0.8914], ["H", "2i", 0.3403, 0.4822, 0.3827], ["H", "2i", 0.3089, 0.9531, 0.5706], ["H", "2i", 0.3806, 0.1384, 0.5615], ["H", "2i", 0.4484, 0.7414, 0.1615], ["H", "2i", 0.4188, 0.5827, 0.7342], ["O", "2i", 0.026, 0.7721, 0.0901], ["O", "2i", 0.0629, 0.8089, 0.3121], ["O", "2i", 0.1509, 0.9661, 0.7658], ["N", "2i", 0.2185, 0.9654, 0.9832], ["N", "2i", 0.4117, 0.1837, -0.0023], ["S", "2i", 0.4627, 0.1374, 0.2339]], "relaxed_in": "r²SCAN+rVV10", "starting_structure": "a measured one from the Crystallography Open Database"}, "values": {"filled_shells": {"C 2p": {"electrons_per_atom": 2.7, "centre_eV": -5.12, "lower_mark_eV": -9.1, "upper_mark_eV": -2.0}, "H 1s": {"electrons_per_atom": 0.7, "centre_eV": -5.51, "lower_mark_eV": -10.0, "upper_mark_eV": -2.8}, "O 2p": {"electrons_per_atom": 4.5, "centre_eV": -4.08, "lower_mark_eV": -8.0, "upper_mark_eV": -1.4}, "N 2p": {"electrons_per_atom": 3.5, "centre_eV": -6.16, "lower_mark_eV": -10.3, "upper_mark_eV": -1.1}, "S 3p": {"electrons_per_atom": 4.4, "centre_eV": -1.23, "lower_mark_eV": -4.8, "upper_mark_eV": 0.0}}, "shares_within_0.3_eV_of_the_valence_band_top_percent": {"S 3p": 78, "C 2p": 11, "N 2p": 5, "O 2p": 2, "H 1s": 1, "the rest": 3}, "shares_within_0.3_eV_of_the_conduction_band_bottom_percent": {"C 2p": 69, "O 2p": 13, "S 3p": 11, "N 2p": 2, "H 1s": 2, "the rest": 4}, "shares_of_the_highest_filled_state_percent": {"S 3p": 82, "C 2p": 9, "N 2p": 4, "O 2p": 2, "the rest": 3}, "shares_of_the_lowest_empty_state_percent": {"C 2p": 67, "S 3p": 13, "O 2p": 12, "N 2p": 2, "H 1s": 2, "the rest": 4}}, "ground_state": {"method": "r²SCAN+rVV10", "program": "our DFT code", "energy_above_hull_meV_per_atom": 151, "magnetic_order": "none"}, "notes_on_the_results": {"notes": ["What a shell has below the lowest energy that is counted, as in the 2s bands of N, O and F, is left out, so its count can be short. That limit may run through a band here, so the marks and centres of N 2p may depend on it.", "The remaining notes are on the crystal's structure and ground state.", "The crystal's relaxation moved far from the starting structure.", "Its cell's b ends 7% shorter than in the measured structure from which it began. The calculation leaves out thermal and zero-point expansion."]}, "run_times": {"this_property": ["Our DFT code, r²SCAN+rVV10 single point with density of states (76 atoms, 36 k-points, 336-point k-mesh for the density of states): 6.5 min on 16 vCPUs (Intel Xeon)."]}}